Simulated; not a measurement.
{"reaction": "[MoO₃(OH)]⁻ + C₃H₄O₄ ⇌ [MoO₂(C₃H₂O₄)(OH)(H₂O)]⁻", "what": "Exchange of hydroxide, oxide or water for C₃H₄O₄, to give Mo(VI) with 1 × malonate, at a net charge of −1", "ligand": {"name": "malonate", "as_a_neutral_molecule": "C₃H₄O₄", "SMILES_without_its_movable_protons,_and_with_its_donors_numbered": "[O-:1]C(=[O:2])CC([O-:3])=[O:4]"}, "about": "An equilibrium in water at 25 °C and infinite dilution, of the sort that decides what wet etches, cleans and polishes dissolve and keep in solution. A complex here has one central atom, and is given in its lowest form found, with whatever number of bound waters that has. Ions and ligands are crossed to fill series, so many of these species would really precipitate, polymerise or react further, or form too slowly to be seen, and none of that is considered.", "series": ["Exchange of hydroxide, oxide or water for C₃H₄O₄, to give M(VI) with 1 × malonate, at a net charge of −1", "Exchange of hydroxide, oxide or water for L, with a charge of 0, to give Mo(VI) with 1 × L, at a net charge of −1", "Exchange of hydroxide, oxide or water for C₃H₄O₄, to give Mo(VI) with n × malonate, at a net charge of −1", "Exchange of hydroxide, oxide or water for C₃H₄O₄, to give Mo(VI) with 1 × malonate, at a net charge of q"], "method": {"solvent": "There are two models of the water, both inside a continuum. The fuller one gives each solute 12 explicit outer waters, beyond any that are bound to its centre. The other has no outer waters. The continuum has no hydrogen bonds, and hydrates small or highly charged ions too weakly, so without outer waters a reaction that neutralises charge is often too favourable by many powers of ten.", "structures": "The learned potential OrbMol-v2, with a cheap continuum and corrections from DFT, searched the number of bound waters, the donors, the protons' places, the shape and the conformation. The lowest forms were then relaxed in B3LYP-D4 by PySCF, in C-PCM water with SMD's radii, with def2-SVP on H to F, def2-TZVP on heavier atoms (less the main groups' f functions), and diffuse functions on N, chalcogens and halogens. They were ranked by their free energy in ωB97M-V, the main method, less 8 kJ/mol for each bound water, which is our estimate of its gain from outer waters. The lowest was given outer waters, as were any close second and any likely form with one or two more bound waters, which may last only among outer ones. The lowest of those was then taken, by that method and the potential's vibrations, or by DFT's own where those were in doubt. It's used in every method. The model with no outer waters uses the form from which that cluster was begun, which needn't be its own lowest. Except under its clusters, a species is described below as it is with no outer waters.", "outer_waters": "The learned potential searched about 250 arrangements of the outer waters on that form, and B3LYP-D4 relaxed the whole of the likeliest cluster in which the solute keeps its protons and ligands. Its vibrations are from one-sided differences of DFT's forces, less the potential's estimate of their anharmonic error. A solute X has the chemical potential of X(H₂O)₁₂, less that of (H₂O)₁₂ at a twelfth of the liquid's concentration. One minimum so stands for the liquid's many arrangements. Bound waters may come off as it relaxes, which leaves more than 12 outer ones, and those further ones are subtracted at water's own chemical potential. The solute's conformation isn't searched again among the waters, so it may keep an inner hydrogen bond that they would really open. A free ligand, or an ion with only water's ligands, usually has the mean of two or three independent searches. Any CCSD(T) value with outer waters is ωB97M-V's, plus what CCSD(T) changes in the reaction without them, in which each proton is for this counted as H₃O⁺ less H₂O. There is none if a species has another form among the waters.", "free_energies": "All methods share the terms for nuclear motion: a rigid rotor with B3LYP-D4's unscaled harmonic vibrations, from differences of its forces, with Grimme's free-rotor entropy for modes under about 100 cm⁻¹. Small imaginary wavenumbers, which waters' nearly free turns often give, count as real. The terms include the spin's multiplicity and the symmetry number, which for a complex and its clusters is that of its donors on the nearest ideal polyhedron, halved if it's chiral and its ligand isn't. A linear complex has the whole molecule's, if that is larger. Other forms, conformers and orbital degeneracy aren't counted. Solutes are at 1 mol/L, and water is the pure liquid.", "stand_ins": "So it searched again, with a closed-shell element standing in for the centre, for the forms and outer waters of [MoO₃(OH)]⁻, and for the forms and outer waters of [MoO₂(C₃H₂O₄)(OH)(H₂O)]⁻. DFT relaxed both results with the real element, and the second was taken if it was clearly lower or a new form.", "open_forms": "Where one of the free ligand's lowest forms was closed by a hydrogen bond from an acidic OH, its open conformers were searched too, and the lowest was also given outer waters, unless it lay far higher.", "energies": "Final energies are single points by PySCF, in the def2-TZVPD basis with density fitting, in SMD's continuum of water at 25 °C, with SMD18's radii for Br and I and at least 2 Å for each metal. Elements past Kr have def2's scalar-relativistic core potentials, and there is no other relativity, no spin–orbit coupling and no counterpoise correction. The second continuum is C-PCM, with 1.2 times the van der Waals radii (1.32 Å for H, and at least 2.4 Å for metals) and no surface tensions. The values in a vacuum are on the same structures. There most ions with two or more negative charges don't bind their last electrons, which only the basis holds in. CCSD(T) is a composite estimate of its basis limit in a vacuum, with ωB97M-V's solvation energy added: Hartree–Fock in quadruple zeta, MP2's correlation extrapolated from triple and quadruple zeta (both by PySCF), and Psi4's DLPNO-CCSD(T) less its local MP2 in triple zeta, with its normal cut-offs, but for a tight one on pairs and looser ones on triples. The bases are jun-cc-pV(n+d)Z for H, B to F and Al to Cl, cc-pwCVnZ for the d block, and aug-cc-pwCVnZ less its highest diffuse shell for the heavier p block, with core potentials from Cu on. The d block's outer cores and the heavier p block's d shells are correlated, and other cores are frozen. On 14 small reactions of ours, the local approximation was 0.014 eV (0.6% of their mean size) from canonical CCSD(T) on average, and at most 0.04 eV (3%), and bound every complex a little too weakly. The local approximation can err more for a metal's oxo ions than for other species. On seven such reactions it was within 0.04 eV of canonical CCSD(T) for four, and off by 1.0, 2.2 and 2.3 powers of ten for the rest, the last being for HMnO₄'s pKa with no outer waters, which it puts at −2.0 against the canonical −4.3 (about 50% off).", "water": "With outer waters, a water molecule's chemical potential is the step from (H₂O)₁₂ to (H₂O)₁₃, by the means of about 16 searches of each. Without them, it's that of one molecule in the continuum, at 55.34 mol/L.", "properties": "Charges, spins and Wiberg's bond orders are of ωB97M-V's orbitals in SMD, in intrinsic atomic orbitals that are built on the free atoms' Hartree–Fock orbitals. The frontier levels are that calculation's too, where the lowest empty one is often a diffuse state, and the dipole is about the centre of mass.", "tests": "Of 464 species that were searched again with twice the starts, 13 came out over 14 kJ/mol lower with outer waters, which is 2.5 powers of ten in a constant, and 13 as much higher. The largest fall was 25 kJ/mol. Of 925 searches of outer waters on ions that had several, 1 ended over 25 kJ/mol above their middle one, or the lower of two. Such a stray is left out, but wouldn't be noticed in a complex with a ligand, which nearly always has only one. In 189 reactions with no outer waters, ωB97M-V/def2-QZVPPD was 2.9 kJ/mol from the main method on average (4.2% of their free energies' mean size). In 189 reactions with no outer waters, ωB97M-V by Psi4 was 0.9 kJ/mol from the main method on average (1.3% of their free energies' mean size).", "runs": "The runs below include those on rival forms, whose warnings needn't apply to the forms that are used."}, "results": [{"model": "with 12 outer waters", "equation": "[MoO₃(OH)]⁻ + C₃H₄O₄ ⇌ [MoO₂(C₃H₂O₄)(OH)(H₂O)]⁻", "known_error": "We found too few measured constants of this sort to check it. As a rough guide, this is the check of our binding constants. Against 553 binding constants that were measured, or follow from measured constants, ωB97M-V's values with 12 outer waters were 2.5 powers of ten off on average (50% of their mean size), with a mean error of +1.8.", "scatter": "Independent searches of one solute's outer waters scatter by about 6 kJ/mol, which here is a standard deviation of about 1.3 in the value.", "log₁₀ K of exchange": {"ωB97M-V": 2.7, "PBE0-D3(BJ)": -2.4, "r²SCAN-D4": -0.2, "CCSD(T)": 2.6}, "agreement": "The 4 methods differ in sign, and span 5.1, or 189% of ωB97M-V's value. They share the structures and the model of the water, whose errors aren't in that spread."}, {"model": "with no outer waters", "equation": "[MoO₃(OH)]⁻ + C₃H₄O₄ ⇌ [MoO₂(C₃H₂O₄)(OH)(H₂O)]⁻", "known_error": "We found too few measured constants of this sort to check it. As a rough guide, this is the check of our binding constants. Against 553 binding constants that were measured, or follow from measured constants, ωB97M-V's values with no outer waters were 9.3 powers of ten off on average (185% of their mean size), with a mean error of +9.3.", "log₁₀ K of exchange": {"ωB97M-V": 1.0, "PBE0-D3(BJ)": -0.2, "r²SCAN-D4": 1.8, "LC-ωPBE-D3(BJ)": 1.1, "CCSD(T)": 0.9}, "agreement": "The 5 methods differ in sign, and span 2.0, or 200% of ωB97M-V's value. They share the structures and the model of the water, whose errors aren't in that spread.", "in_another_continuum": {"ωB97M-V in C-PCM": 3.2}}], "species": [{"species": "[MoO₃(OH)]⁻", "spin": "singlet", "coordination_number": 4, "shape": "tetrahedral", "bonds_to_the_centre": [{"donor": "O", "B3LYP-D4_lengths_Å": [1.736, 1.738, 1.738], "ωB97M-V_bond_orders": [1.5, 1.48, 1.48]}, {"donor": "OH", "B3LYP-D4_lengths_Å": [1.916], "ωB97M-V_bond_orders": [0.71]}], "ωB97M-V_charges_e": {"Mo": 1.88, "O, on average": -0.81, "OH": -0.45}, "most_positive_proton": {"on": "O", "ωB97M-V_charge_e": 0.415, "B3LYP-D4_bond_length_Å": 0.972}, "ωB97M-V_levels_eV": {"highest filled": -10.364, "lowest empty": 0.836}, "ωB97M-V_dipole_D": 4.85, "CCSD_T1_diagnostic": 0.0261, "symmetry_number": 3, "searched": {"relaxations by the learned potential": 528, "constitutions ranked by DFT": 25}, "its_clusters_with_outer_waters": [{"hydrogen_bonds_given_to_the_outer_waters": 1, "hydrogen_bonds_taken_from_them": 7, "ωB97M-V_charge_on_them_e": -0.24, "B3LYP-D4_bonds_to_the_centre_Å": {"O": [1.742, 1.743, 1.754], "OH": [1.863]}}, {"hydrogen_bonds_given_to_the_outer_waters": 1, "hydrogen_bonds_taken_from_them": 6, "ωB97M-V_charge_on_them_e": -0.2, "B3LYP-D4_bonds_to_the_centre_Å": {"O": [1.74, 1.747, 1.747], "OH": [1.873]}}, {"hydrogen_bonds_given_to_the_outer_waters": 1, "hydrogen_bonds_taken_from_them": 6, "ωB97M-V_charge_on_them_e": -0.19, "B3LYP-D4_bonds_to_the_centre_Å": {"O": [1.739, 1.747, 1.748], "OH": [1.872]}}]}, {"species": "C₃H₄O₄", "spin": "singlet", "the_ligands'_movable_protons_are_on": {"carboxyl O": 2}, "most_positive_proton": {"on": "O", "ωB97M-V_charge_e": 0.434, "B3LYP-D4_bond_length_Å": 0.977}, "ωB97M-V_most_negative_donor's_charge_e": -0.59, "ωB97M-V_levels_eV": {"highest filled": -10.992, "lowest empty": 0.852}, "ωB97M-V_dipole_D": 4.01, "CCSD_T1_diagnostic": 0.0157, "symmetry_number": 1, "searched": {"relaxations by the learned potential": 352, "constitutions ranked by DFT": 2}, "its_clusters_with_outer_waters": [{"hydrogen_bonds_given_to_the_outer_waters": 2, "hydrogen_bonds_taken_from_them": 4, "ωB97M-V_charge_on_them_e": 0.11}, {"hydrogen_bonds_given_to_the_outer_waters": 2, "hydrogen_bonds_taken_from_them": 5, "ωB97M-V_charge_on_them_e": 0.05}, {"hydrogen_bonds_given_to_the_outer_waters": 2, "hydrogen_bonds_taken_from_them": 3, "ωB97M-V_charge_on_them_e": 0.13}]}, {"species": "[MoO₂(C₃H₂O₄)(OH)(H₂O)]⁻", "spin": "singlet", "coordination_number": 6, "shape": "distorted octahedral", "opposite_each_other": ["H₂O and O", "O and carboxyl O of C₃H₂O₄", "OH and carboxyl O of C₃H₂O₄"], "bonds_to_the_centre": [{"donor": "carboxyl O of C₃H₂O₄", "B3LYP-D4_lengths_Å": [2.035, 2.159], "ωB97M-V_bond_orders": [0.48, 0.32]}, {"donor": "O", "B3LYP-D4_lengths_Å": [1.703, 1.71], "ωB97M-V_bond_orders": [1.73, 1.72]}, {"donor": "OH", "B3LYP-D4_lengths_Å": [1.916], "ωB97M-V_bond_orders": [0.78]}, {"donor": "H₂O", "B3LYP-D4_lengths_Å": [2.428], "ωB97M-V_bond_orders": [0.15]}], "ωB97M-V_charges_e": {"Mo": 1.88, "C₃H₂O₄": -1.36, "O, on average": -0.61, "OH": -0.4, "H₂O": 0.1}, "most_positive_proton": {"on": "O", "ωB97M-V_charge_e": 0.429, "B3LYP-D4_bond_length_Å": 0.971}, "ωB97M-V_levels_eV": {"highest filled": -10.099, "lowest empty": -0.039}, "ωB97M-V_dipole_D": 6.0, "CCSD_T1_diagnostic": 0.0222, "symmetry_number": 0.5, "searched": {"relaxations by the learned potential": 1320, "constitutions ranked by DFT": 146}, "B3LYP-D4_harmonic_wavenumbers_cm⁻¹": "43 54 89 96 114 147 162 169 191 238 248 264 274 286 312 328 370 408 438 454 540 561 601 644 715 728 805 909 951 970 975 983 1164 1293 1303 1386 1393 1578 1636 1677 3042 3166 3751 3762 3828", "B3LYP-D4_atoms_Å": "Mo 0.000 0.000 0.000; O 0.932 1.885 0.488; C 1.851 2.573 -0.105; O 2.231 3.674 0.309; C 2.442 1.996 -1.384; C 2.746 0.512 -1.340; O 1.840 -0.277 -0.825; O 3.794 0.062 -1.797; H 3.339 2.552 -1.675; H 1.677 2.135 -2.170; O -0.329 -1.673 0.127; O -1.202 0.604 1.364; O -0.762 0.519 -1.432; O 1.437 -0.454 1.903; H -1.210 1.562 1.525; H 1.840 0.365 2.233; H 0.955 -0.822 2.662", "its_clusters_with_outer_waters": [{"hydrogen_bonds_given_to_the_outer_waters": 3, "hydrogen_bonds_taken_from_them": 7, "ωB97M-V_charge_on_them_e": -0.11, "B3LYP-D4_bonds_to_the_centre_Å": {"carboxyl O of C₃H₂O₄": [2.048, 2.189], "O": [1.704, 1.707], "OH": [1.911], "H₂O": [2.346]}}], "the_first_cluster's_B3LYP-D4_atoms_Å": "Mo 0.000 0.000 0.000; O 0.956 1.672 -1.041; C 1.438 1.750 -2.227; O 1.789 2.838 -2.723; C 1.559 0.481 -3.046; C 1.954 -0.763 -2.279; O 1.409 -0.977 -1.120; O 2.754 -1.567 -2.765; H 2.241 0.636 -3.887; H 0.550 0.289 -3.457; O -0.221 -1.340 1.034; O -0.698 1.383 1.119; O -1.229 -0.142 -1.172; O 1.972 0.395 1.208; H -0.504 2.363 1.031; H 2.135 1.361 1.319; H 1.915 0.021 2.131; O 1.625 -0.544 3.697; H 2.224 -0.145 4.346; H 0.748 -0.108 3.845; O 4.595 4.399 0.235; H 4.400 5.317 -0.008; H 3.735 4.026 0.549; O 3.363 -3.731 -1.112; H 3.153 -2.973 -1.706; H 4.035 -4.238 -1.591; O -1.835 1.540 -4.088; H -2.004 2.197 -3.368; H -1.717 2.075 -4.886; O 2.293 3.104 0.934; H 1.891 2.808 0.088; H 1.560 3.592 1.354; O 0.094 4.669 -1.546; H 0.239 5.570 -1.873; H 0.796 4.106 -1.957; O -0.832 0.656 3.765; H -0.885 1.462 4.299; H -0.823 0.969 2.828; O -3.279 2.032 0.182; H -2.446 1.716 0.593; H -3.656 2.646 0.830; O 4.616 2.655 -1.925; H 3.747 2.808 -2.338; H 4.666 3.333 -1.209; O -0.330 4.017 1.061; H -1.100 4.482 1.422; H -0.219 4.343 0.133; O 4.454 0.317 -0.345; H 4.441 1.128 -0.900; H 3.598 0.304 0.122; O -2.336 3.359 -2.095; H -2.639 2.921 -1.266; H -1.505 3.829 -1.867"}], "run_times": ["a search by a learned potential (OrbMol-v2, with a cheap continuum), with single points by B3LYP-D4 in C-PCM water in PySCF, 3 runs (3 to 15 atoms): 18 to 197 s each on 8 vCPUs (AMD EPYC).", "relaxation of the likeliest forms by B3LYP-D4 in C-PCM water, in PySCF, 7 runs (3 to 11 atoms): 17 to 194 s each on 4 vCPUs (AMD EPYC).", "a search by a learned potential (OrbMol-v2, with a cheap continuum), with single points and forces by B3LYP-D4 in C-PCM water in PySCF, 2 runs (11 to 15 atoms): 156 to 166 s each on 8 vCPUs (AMD EPYC).", "a search by a learned potential (OrbMol-v2, with a cheap continuum and a closed-shell stand-in for the centre), with single points by B3LYP-D4 in C-PCM water in PySCF (15 atoms): 79 s on 8 vCPUs (AMD EPYC).", "a search by a learned potential (OrbMol-v2, with a cheap continuum and a closed-shell stand-in for the centre), with single points and forces by B3LYP-D4 in C-PCM water in PySCF (15 atoms): 181 s on 8 vCPUs (AMD EPYC).", "vibrations by B3LYP-D4 in C-PCM water, in PySCF, 4 runs (3 to 11 atoms): 5 to 209 s each on 4 vCPUs (AMD EPYC).", "def2-TZVPD single points in PySCF, in four functionals in SMD water, and in ωB97M-V also in C-PCM and a vacuum, 18 runs (3 to 20 atoms): 11 to 1,240 s each on 4 vCPUs (AMD EPYC, Intel Xeon).", "a search for forms with more bound waters by a learned potential (OrbMol-v2, with a cheap continuum), with single points by B3LYP-D4 in C-PCM water in PySCF, 2 runs (12 to 20 atoms): 43 to 69 s each on 8 vCPUs (AMD EPYC).", "a search of outer waters by a learned potential (OrbMol-v2, with a cheap continuum), 10 runs (42 to 53 atoms): 614 to 1,184 s each on 32 vCPUs (AMD EPYC).", "relaxation with outer waters by B3LYP-D4 in C-PCM water, in PySCF, 14 runs (42 to 53 atoms): 398 to 1,910 s each on 16 vCPUs (AMD EPYC, Intel Xeon).", "a search of outer waters by a learned potential (OrbMol-v2, with a cheap continuum), with a closed-shell stand-in for the centre, 4 runs (42 to 53 atoms): 408 to 1,270 s each on 32 vCPUs (AMD EPYC, Intel Xeon).", "vibrations with outer waters by B3LYP-D4 in C-PCM water, in PySCF, 8 runs (42 to 53 atoms): 1,650 to 3,963 s each on 32 vCPUs (AMD EPYC, Intel Xeon).", "def2-TZVPD single points in PySCF, in three functionals in SMD water, 9 runs (42 to 47 atoms): 581 to 1,094 s each on 16 vCPUs (AMD EPYC, Intel Xeon).", "a search by a learned potential (OrbMol-v2, with a cheap continuum), with single points by B3LYP-D4 in C-PCM water in PySCF (23 atoms): 344 s on 16 vCPUs (AMD EPYC).", "relaxation of the likeliest forms by B3LYP-D4 in C-PCM water, in PySCF, 6 runs (17 to 20 atoms): 102 to 722 s each on 8 vCPUs (AMD EPYC, Intel Xeon).", "a search by a learned potential (OrbMol-v2, with a cheap continuum), with single points and forces by B3LYP-D4 in C-PCM water in PySCF, 2 runs (23 atoms): 381 to 653 s each on 16 vCPUs (AMD EPYC, Intel Xeon).", "a search by a learned potential (OrbMol-v2, with a cheap continuum and a closed-shell stand-in for the centre), with single points by B3LYP-D4 in C-PCM water in PySCF (23 atoms): 242 s on 16 vCPUs (Intel Xeon).", "a search by a learned potential (OrbMol-v2, with a cheap continuum and a closed-shell stand-in for the centre), with single points and forces by B3LYP-D4 in C-PCM water in PySCF, 2 runs (23 atoms): 564 to 755 s each on 16 vCPUs (AMD EPYC, Intel Xeon).", "vibrations by B3LYP-D4 in C-PCM water, in PySCF, 3 runs (14 to 17 atoms): 198 to 568 s each on 16 vCPUs (AMD EPYC).", "def2-TZVPD single points in PySCF, in three functionals in SMD water (53 atoms): 836 s on 32 vCPUs (AMD EPYC)."]}